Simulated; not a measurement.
{"formula": "Nb2RuPdSn2", "space_group": "I-42d", "property": "Bader charges", "method": {"name": "r²SCAN, with Bader's analysis of the density", "program": "our DFT code", "known_error": "In our tests on over 100 crystals, our DFT code's and VASP's mean charges of an element differed by 0.01 e in the median, and by about 0.3 e at most, in perchlorates, where our DFT code's match a calculation with all the electrons."}, "notes": ["A Bader charge is not an oxidation state: in a salt it's usually smaller, and in an alloy it also counts how the atoms share the space.", "Our own script averages the atoms' charges, and gives any maximum of the density on a bond between two like atoms of a non-metal or metalloid to those atoms.", "The values leave out spin–orbit coupling.", "The remaining notes are on the crystal's structure and ground state.", "In an intermetallic compound, boride, carbide or silicide of a transition metal, the gap in r²SCAN can be too wide as well as too narrow."], "values": {"mean_charges_e": {"Nb": 1.24, "Ru": -1.3, "Pd": -1.33, "Sn": 0.07}, "mean_basin_volumes_Å3": {"Nb": 16.1, "Ru": 21.4, "Pd": 21.5, "Sn": 21.9}}, "structure": {"cell": {"a": 6.203, "c": 12.373}, "sites": [["Nb", "8d", 0.2377, 0.25, 0.125], ["Ru", "4a", 0, 0, 0], ["Pd", "4b", 0, 0, 0.5], ["Sn", "8d", 0.7477, 0.25, 0.125]], "relaxed_in": "r²SCAN", "starting_structure": "a calculated one from the Open Quantum Materials Database"}, "ground_state": {"method": "r²SCAN", "program": "our DFT code", "energy_above_hull_meV_per_atom": 2, "magnetic_order": "none"}, "run_times": {"this_property": ["Our DFT code, r²SCAN single point with Bader charges (12 atoms, 144 k-points): 33 s on 4 vCPUs (AMD EPYC)."]}}